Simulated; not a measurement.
{"formula": "C8H7ClO2S", "space_group": "P2_1/c", "property": "band gap", "method": {"name": "HSE06, without phonons or spin–orbit coupling, but for the values that name the coupling", "program": "dft", "known_error": ""}, "notes": ["HSE06's band edges were sought on its k-mesh, at points where the ground state's bands lie at or near their edges, and where its own levels pointed to a narrower gap. So a place that symmetry doesn't fix is usually taken from those bands, and is only rough.", "Coordinates of k are in the reciprocal axes of the conventional cell."], "values": {"band_gap_eV": 3.97, "gap_type": "indirect, but nearly direct", "valence_top_at": "near k = (0.5, 0.3, −1)", "conduction_bottom_at": "zone-boundary point k = (0.5, 0, −1)", "least_direct_gap_eV": 3.99, "least_direct_gap_at": "zone-boundary point k = (0.5, 0, −1)", "band_gap_with_spin_orbit_eV": 3.97}, "structure": {"cell": {"a": 5.625, "b": 5.105, "c": 28.579, "beta": 101.73}, "sites": [["C", "4e", -0.0021, 0.0338, 0.3256], ["C", "4e", 0.0986, 0.6548, 0.8007], ["C", "4e", 0.1146, 0.7153, 0.4677], ["C", "4e", 0.131, 0.138, 0.3683], ["C", "4e", 0.2165, 0.5009, 0.4418], ["C", "4e", 0.3355, 0.7376, 0.8183], ["C", "4e", 0.3705, 0.0575, 0.3847], ["C", "4e", 0.4731, 0.6306, 0.8596], ["H", "4e", -0.0069, 0.7368, 0.7681], ["H", "4e", 0.1864, 0.5993, 0.1882], ["H", "4e", 0.2085, 0.5053, 0.0123], ["H", "4e", 0.3052, 0.1406, 0.9684], ["H", "4e", 0.3556, 0.5833, 0.4244], ["H", "4e", 0.3423, 0.1959, 0.6272], ["H", "4e", 0.4801, 0.1369, 0.4171], ["O", "4e", 0.1041, 0.2427, 0.5367], ["O", "4e", 0.2836, 0.649, 0.9958], ["S", "4e", 0.0265, 0.6429, 0.6014], ["Cl", "4e", 0.4594, 0.5204, 0.2877]], "relaxed_in": "r²SCAN+rVV10", "starting_structure": "a measured one from the Crystallography Open Database"}, "ground_state": {"method": "r²SCAN+rVV10", "program": "dft", "energy_above_hull_meV_per_atom": 198, "band_gap_eV": 3.16, "magnetic_order": "none"}, "notes_on_the_results": {"notes": ["Spin–orbit coupling doesn't change the gap in r²SCAN on this structure, and so is taken not to change HSE06's.", "The remaining notes are on the crystal's structure and ground state.", "Its volume ends 7% smaller than in the measured structure from which it began. The calculation leaves out thermal and zero-point expansion."]}, "run_times": {"this_property": ["HSE06 single point with band energies (76 atoms, 12 k-points, bands at 7 k-points): 24 s on 32 vCPUs (AMD EPYC).", "r²SCAN single point, 2 runs (76 atoms): 5 s (18 k-points) and 14 s (50 k-points) on 16 vCPUs.", "r²SCAN single point with band energies, 2 runs (76 atoms, 18 k-points): 11 s (bands at 27 k-points) and 13 s (bands at 43 k-points) on 16 vCPUs (AMD EPYC).", "r²SCAN+SOC single point with band energies (76 atoms, 18 k-points, with a search for the band edges over many further k-points): 45 s on 16 vCPUs (Intel Xeon).", "Together these used 36 vCPU-minutes.", "Of these, the runs added for a study of the band edges with spin–orbit coupling (methods run: r²SCAN, r²SCAN+SOC) used 23 vCPU-minutes.", "A calculation may also rest on runs that weren't added for it."]}}